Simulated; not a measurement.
{"formula": "EuAl2Te4", "space_group": "P4/nbm", "property": "electric field gradients and quadrupole couplings", "method": {"name": "r²SCAN+rVV10", "program": "dft", "known_error": "In our tests on 74 crystals, none a known magnet or with a U, 83 quadrupole couplings lay typically 10% from the measured ones, but small ones can be far off, and in four salts with nearly degenerate d orbitals Fe's Mössbauer splittings were mostly 1.6 to 3 times too large."}, "notes": ["The gradients are for atoms at rest. Vzz is the tensor's principal value of largest size. A coupling is the size of eQVzz/h, for the isotope's tabulated quadrupole moment Q (Stone, IAEA, INDC(NDS)-0833, 2021). A site's number counts its element's sites in the structure's order.", "Spin–orbit coupling is left out, which can move the gradients at and beside Eu and Te. In our tests it moved some heavy elements' by next to nothing, and Bi's in Bi₂Se₃ by over half.", "We haven't compared a gradient at Eu with measurement, so the known error doesn't cover it.", "The gradients are those of the magnetic state, whose order, uneven filling of the orbitals or slight distortion can give a site a gradient or an asymmetry that the structure's symmetry forbids. Where it makes a site's atoms differ, the largest is given. An NQR line leaves out the hyperfine field of that order, which would split it.", "The remaining notes are on the crystal's structure and ground state.", "r²SCAN can make the volume of a compound of divalent Eu 5% too small.", "r²SCAN puts europium's filled 4f states too high, so the real gap may be much wider than r²SCAN's.", "The ground state's two gaps alone don't show whether spin–orbit coupling has inverted the bands.", "With spin–orbit coupling a gap in r²SCAN+rVV10 is usually too narrow, unless the bands are inverted, so it needn't be nearer the real one than the gap without.", "r²SCAN+rVV10 can choose the wrong magnetic order, or give one to a crystal that really has none."], "caution": "The crystal's structure or ground state is in some doubt; see the notes after the results.", "structure": {"origin_choice": 2, "cell": {"a": 8.188, "c": 6.713}, "sites": [["Eu", "2a", 0.25, 0.25, 0], ["Al", "2c", 0.75, 0.25, 0], ["Al", "2d", 0.75, 0.25, 0.5], ["Te", "8m", 0.0748, 0.9252, 0.2488]], "relaxed_in": "r²SCAN+rVV10", "starting_structure": "a guess, made by putting other elements into another crystal's structure, and relaxing or resizing it with learned potentials"}, "values": {"sites": {"Eu": {"Vzz_1e21_V_per_m2": 4.08, "asymmetry": 0.0, "isotope": "151Eu", "quadrupole_coupling_size_MHz": 89.1, "highest_NQR_line_MHz": 26.7}, "Al1": {"Vzz_1e21_V_per_m2": -0.29, "asymmetry": 0.0, "Vzz_axis": "along c", "isotope": "27Al", "quadrupole_coupling_size_MHz": 1.03, "highest_NQR_line_MHz": 0.308}, "Al2": {"Vzz_1e21_V_per_m2": -0.32, "asymmetry": 0.0, "Vzz_axis": "along c", "isotope": "27Al", "quadrupole_coupling_size_MHz": 1.14, "highest_NQR_line_MHz": 0.343}, "Te": {"Vzz_1e21_V_per_m2": -23.7, "asymmetry": 0.48}}}, "ground_state": {"method": "r²SCAN+rVV10", "program": "dft", "energy_above_hull_meV_per_atom": 0, "magnetic_order": "ferromagnetic", "kind_of_order_is_decided_in_this_method": false}, "notes_on_the_results": {"notes": ["By Löwdin's projections, Al1's p orbital along the axis of Vzz holds 0.59 electrons, and the two across it 0.63 each on average; Al2's p orbital along the axis of Vzz holds 0.59 electrons, and the two across it 0.61 each on average. These counts move charge from anions to cations, so they compare only between sites with like neighbours, and to about 0.03 electron. In our tests an imbalance of under 0.2 electron followed the gradient poorly.", "The remaining notes are on the crystal's structure and ground state.", "The magnetic order is undecided, since the lowest states are too close to rank with confidence.", "The gap depends on the order: in r²SCAN+rVV10 and on the same k-points, another state, with opposed spins and no net moment, has a gap that is 0.06 eV wider."]}, "run_times": {"this_property": ["r²SCAN+rVV10 single point with electric field gradients (14 atoms, 96 k-points, spin-polarised): 41 s on 16 vCPUs (Intel Xeon).", "r²SCAN+rVV10 single point (14 atoms, 96 k-points, spin-polarised): 45 s on 16 vCPUs (Intel Xeon).", "Together these used 23 vCPU-minutes."]}}